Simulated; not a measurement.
{"title": "A matched pair for the selective deposition of HfO₂: Hf(NEtMe)₄, with BuPO₃H₂ as the inhibitor, on Cu(111) and on HfO₂", "precursor": "Hf(NEtMe)₄ [tetrakis(ethylmethylamido)hafnium]", "inhibitor": "BuPO₃H₂ [butylphosphonic acid]", "co-reactant": "H₂O [water]", "series": ["Selective deposition: each precursor, after BuPO₃H₂ [butylphosphonic acid], on two surfaces. The first is bare Cu(111), and the second is amorphous HfO₂ with 6.7 OH per nm²", "Selective deposition: Hf(NEtMe)₄ [tetrakis(ethylmethylamido)hafnium], after each inhibitor, on two surfaces. The first is bare Cu(111), and the second is amorphous HfO₂ with 6.7 OH per nm²"], "method": "Plane-wave PAW DFT, on periodic slabs. Learned potentials quenched any glass and proposed the poses and paths, and r²SCAN+rVV10 refined the lowest, so it gives the structures, bond lengths and charges. The other functionals' energies are single points on those structures, with hybrids only where the slab has a gap. A lower pose or path may exist, and only a few sorts of first reaction were searched. On a layer those were up to three sorts at what is left of the surface, and one attack on the inhibitor.", "known_errors": "Such calculations failed our test of whether they predict a measured selectivity. A kinetic rule, which we fixed beforehand, turned their energies into a call of growth on one surface, on the other, or with no selectivity. It was right for 22 of 50 published cases (44%), where always saying “no selectivity” is right for 25. Of the 25 selective cases it got 6 and had 3 backwards, and it called 9 of the other 25 selective. Where all the functionals agreed it was right for 19 of 38. On 24 further cases it got 11, as does that same guess. This tests the slabs, the energies and that rule together, and says nothing of any one energy's accuracy. The simpler comparisons of rates that are given here weren't tested themselves, and neither they nor the methods' agreement should be read as a forecast of whether or where a film grows. Each surface is one small, ideal patch, which is taken to stay as it is. A rate is that of the most reactive site that was found, however scarce, so a face with few such sites can seem as reactive as one with many. Steps, grain boundaries, dirt, later reactions, the precursor's decomposition in the gas and the growth of nuclei are left out, so a ratio of first steps' rates isn't a film's selectivity. This method's transition states missed our check against measurements: r²SCAN+rVV10 put 18 of 19, mostly of small molecules on silicon and metals, lower against the gas than experiments do, and was off by 0.38 eV on average (76% of their mean size, or 3.7 decades in a rate at 250 °C), and rev-vdW-DF2 by 0.30 eV (59%). A second check judged r²SCAN+rVV10's mean errors by pass marks that we fixed beforehand. Its measurements are mostly of small molecules, and its desorptions mostly of weakly bound ones, near 200 K. The 55 free-energy barriers to desorption from metals were 22% off, mostly too high, which passes, but is no better than guessing one value for all (rev-vdW-DF2 was 30% off, mostly too low, and misses). Without Au and Ag r²SCAN+rVV10's error is 32%, which would miss. The 31 on bare oxides and graphite were 18% off, which passes (rev-vdW-DF2 was 29% off, and misses). The 20 prefactors of desorption were 1.5 decades off, mostly too high, which only just passes, but is no better than guessing one value for all. The 16 free-energy barriers to a first reaction on metals were 26% off, mostly too low, which misses (rev-vdW-DF2 was 26% off, mostly too low, and misses). The 14 free-energy barriers to a layer's decomposition on metals were 51% off, mostly too high, which misses, and is no better than guessing one value for all (rev-vdW-DF2 was 50% off, and misses). The worst was four times too high, in a perfect layer that left its fragments no free site, and 3 more layers gave no value. The 10 chances that a precursor reacts at a collision were 4.2 decades off, too high in 8, which misses, and is no better than guessing one value for all (rev-vdW-DF2 was 4.0 decades off, too high in 8, and misses). About half of those references are our estimates from the dose that saturates a face, whereas the calculation is for its best site. The 12 chances that H₂ or CH₄ reacts at a collision with a metal were 1.6 decades off, too high in 12, which passes (rev-vdW-DF2 was 1.0 decades off, too high in 10, and passes). The 43 full layers' densities were 27% off, which misses. On metals the outcome was right for 42 of 43 molecules that react on heating, and 18 of 27 that leave whole, which misses. Another 5 of its slowest cases hadn't ended. No rate was checked for a precursor of Mo, Ru or Hf, on a native oxide, or for any precursor on a layer.", "definitions": "Energies are electronic ones, in eV, with no zero-point term. A binding energy, a top and a reaction energy count from the surface and the molecule apart, and are negative where they lie lower. A reaction's top is its highest saddle, or what stands in for one, and its products may lie higher still. Its barrier is that top above the whole molecule's bound state, as it's given. No barrier was searched between that state and the gas or a path's start, so the desorption barrier is taken as the binding's size. A reaction's values are those of the site where its path was followed, and its product may lie lower at another. A table of the fastest reaction's rates takes each method's own fastest at each temperature. But on a layer each reaction's way in from the gas was followed too, and gives the top where it's the harder step. A layer's loss counts from the intact layer, with any co-reactant apart. It's that of one of the better-held molecules, so a weaker one may go sooner, and the last ones later. A method that has no value for it is given r²SCAN+rVV10's in the fates. Those and the uptakes are a freshly dosed layer's, before any co-reactant. A star marks what is bound to the surface, and ·H a molecule or ligand that has taken up a hydrogen.", "rates": {"about": "Rates are by transition-state theory, from each named method's energies on r²SCAN+rVV10's structures, with a value for each temperature. The spread is the range of the methods' logarithms. rev-vdW-DF2 and optB88-vdW are close kin, so their agreement shows little. Gases are ideal, with their translation, rigid rotation, symmetry number and spin. Calculated vibrations are r²SCAN+rVV10's harmonic ones, of the whole molecule and of the surface's light atoms that it engages. A small imaginary one counts as real, and any under 50 cm⁻¹ is raised to that. Estimated vibrations come from a rule of ours, which turns a gas's rigid motions into soft vibrations and is fitted to calculated ones, so their prefactors are only typical ones. On 919 calculated states, most of them outside that fit, it misses the free energy's thermal part by 12% on average (about 13-fold in a rate at 280 °C), and by far more with bulky ligands, so it's shifted to match a like calculated state where there is one. For a bulky precursor that is bonded or reacting on an insulator's layer, that shift instead comes from fits of ours to how tightly its structure is held, made on about 4,000 calculated states. With each face left out in turn, they miss those states' thermal part by 5% on average (about threefold in a rate at 250 °C). They're less sure in the most crowded states, and at a top that is no saddle. On a conductor's layer the same fits are used, and are less sure, since they were made on insulators. They're corrected there by half of their mean miss on the clean face, for that precursor or else for others. Every site is taken to cover 0.2 nm², to match the calculated one, to ignore its neighbours and to trap each molecule that strikes it while it's empty. Desorption follows from that by detailed balance. “At once” marks a constant over kT/h, about 10¹³ s⁻¹, where this theory fails and no spread is given. A reaction's rate is how fast an unreacted site is converted for good, if that were its only reaction. A product can fall back until its by-product leaves, or until a further step uses it up, which is assumed to take a second. Only the time that a site spends unreacted is counted, so a rate can exceed that step's. A reaction with no barrier, whose product lies below the bound molecule, is taken straight from the gas, with no wait as that molecule, so its rate is an upper limit. A layer's group that leaves as a molecule counts as lost only once it's in the gas. An H atom that splits off an arriving molecule on a metal is assumed not to return. The rate includes the wait for a molecule, so it can't exceed the collisions, and methods that all reach that limit may still differ on the barrier. Tunnelling, other conformers and a weakly bound molecule's free gliding are left out, so the spread isn't the whole error. These are single steps on an ideal face, and not rates of growth.", "celsius": [150, 250, 350], "pressures_Pa": {"precursor": 10, "inhibitor": 100, "co-reactant": 100}}, "surfaces": {"Cu(111)": {"is": "bare Cu(111)", "work_function_eV": {"r²SCAN+rVV10": 4.94}}, "HfO₂": {"is": "amorphous HfO₂ with 6.7 OH per nm²", "note": "This is one patch of 1.2 nm² of one glass, whose sites differ from each other and from other patches'.", "slab's_band_edges_from_the_vacuum_eV": {"r²SCAN+rVV10": {"highest_filled": -5.69, "lowest_empty": -1.4}, "HSE06-D3(BJ)": {"highest_filled": -6.39, "lowest_empty": -1.07}}}}, "precursor_on_the_clean_surfaces": {"Cu(111)": {"cell": "1.48 nm², 108 atoms before the gas, 3×3 k-points and 510 eV", "whole_molecule": {"held_by": "3 bonds between its Hf and the face's Cu and 2 bonds between its N and the face's Cu", "shortest_distances_Å": {"its Hf to the face's Cu": 3.02, "its N to the face's Cu": 2.22}, "its_most_stretched_bond": "Hf–N, by 4%", "bader_charge_of_the_bound_molecule_e": 0.11, "binding_energy_eV": {"r²SCAN+rVV10": -1.93, "rev-vdW-DF2": -1.32, "optB88-vdW": -1.54, "spread": "0.61 eV (32%)"}, "vibrations": "calculated", "desorption": {"log10_prefactor_per_second_at_250_C": 21.7, "log10_rate_constant_per_second": {"r²SCAN+rVV10": [-0.3, 3.9, 6.7], "rev-vdW-DF2": [6.9, 9.7, 11.6], "optB88-vdW": [4.3, 7.7, 9.9], "spread": [7.2, 5.8, 4.9]}}}, "fastest_reaction_by_r²SCAN+rVV10_at_250_C": {"equation": "Hf(NEtMe)₄ → C₁₂H₃₁HfN₄* + H*, by C–H scission", "doubts": ["Some of these results are doubtful; see the notes after them."], "sort": "scission of one of its C–H bonds", "lengths_at_its_top_Å": {"C–H, parting": 1.64}, "bader_charge_of_the_gas's_atoms_at_its_end_e": 0.3, "vibrations": "calculated and estimated", "log10_prefactor_per_second_at_250_C": 13.6, "notes_on_the_results": {"doubts": ["By r²SCAN+rVV10 at 250 °C its H could return within a second, so its rate holds only if that H is carried off."]}}, "other_reactions": [{"equation": "Hf(NEtMe)₄ → Hf(NEtMe)₃* + NEtMe*", "doubts": ["Some of these results are doubtful; see the notes after them."], "notes_on_the_results": {"doubts": ["At 250 °C its product mostly falls back.", "Its reaction energy is that of a lower form of the product, to which no way was calculated."]}}]}, "HfO₂": {"cell": "1.19 nm², 105 atoms before the gas, 1×1 k-points and 540 eV", "doubts": ["Some of these results are doubtful; see the notes after them."], "whole_molecule": {"held_by": "1 bond between its Hf and the face's O, 1 bond between its N and the face's Hf and 1 hydrogen bond between its N and the face's H", "shortest_distances_Å": {"its Hf to the face's O": 2.15, "its N to the face's Hf": 2.41, "its N to the face's H": 1.9}, "its_most_stretched_bond": "Hf–N, by 13%", "bader_charge_of_the_bound_molecule_e": 0.06, "binding_energy_eV": {"r²SCAN+rVV10": -2.19, "rev-vdW-DF2": -1.8, "optB88-vdW": -2.23, "HSE06-D3(BJ)": -2.26, "ωB97M-V": -2.36, "spread": "0.56 eV (26%)"}, "vibrations": "calculated", "desorption": {"log10_prefactor_per_second_at_250_C": 23.3, "log10_rate_constant_per_second": {"r²SCAN+rVV10": [-1.6, 3.2, 6.4], "rev-vdW-DF2": [3.2, 7.0, 9.6], "optB88-vdW": [-2.0, 2.9, 6.1], "HSE06-D3(BJ)": [-2.3, 2.6, 5.9], "ωB97M-V": [-3.5, 1.6, 5.1], "spread": [6.7, 5.4, 4.5]}}}, "fastest_reaction_by_r²SCAN+rVV10_at_250_C": {"equation": "O–H* + Hf(NEtMe)₄ → O–Hf(NEtMe)₃* + HNEtMe", "doubts": ["Some of these results are doubtful; see the notes after them."], "sort": "exchange of its NEtMe with the face's O–H", "lengths_at_its_top_Å": {"O–H, parting": 1.12, "H–N, forming": 1.46, "Hf–O, forming": 2.67}, "reaction_energy_with_the_by_product_in_the_gas_eV": {"r²SCAN+rVV10": -2.32, "rev-vdW-DF2": -1.95, "optB88-vdW": -2.33, "HSE06-D3(BJ)": -2.55, "ωB97M-V": -2.5, "spread": "0.60 eV (26%)"}, "vibrations": "calculated", "log10_prefactor_per_second_at_250_C": 12.3, "notes_on_the_results": {"doubts": ["On its path the molecule comes near its periodic image, so the values include that contact."]}}, "other_reactions": [{"equation": "Hf(NEtMe)₄ → HfC₁₂H₃₂N₄(H)*, with what it took from the face in brackets", "doubts": ["Its top is the highest structure on the lowest way through all that DFT's search calculated, and may be no true saddle."]}, {"equation": "Hf(NEtMe)₄ → Hf(NEtMe)₃* + NEtMe*", "notes_on_the_results": {"doubts": ["At 250 °C its product mostly falls back."]}}], "notes_on_the_results": {"doubts": ["The bound molecule comes within 2.6 Å of its periodic image, so its energy includes that contact.", "The face has rearranged under the bound molecule, in that 1 of its Hf–O bonds parted. The binding includes that, and no barrier to it was searched for."]}}}, "inhibitor_on_the_clean_surfaces": {"Cu(111)": {"cell": "1.48 nm², 108 atoms before the gas, 3×3 k-points and 540 eV", "whole_molecule": {"held_by": "1 bond between its O and the face's Cu", "shortest_distances_Å": {"its O to the face's Cu": 2.03}, "bader_charge_of_the_bound_molecule_e": -0.06, "binding_energy_eV": {"r²SCAN+rVV10": -1.35, "rev-vdW-DF2": -1.03, "optB88-vdW": -1.18, "spread": "0.32 eV (24%)"}, "vibrations": "calculated", "desorption": {"log10_prefactor_per_second_at_250_C": 18.6, "log10_rate_constant_per_second": {"r²SCAN+rVV10": [3.2, 6.1, 8.1], "rev-vdW-DF2": [7.0, 9.2, 10.7], "optB88-vdW": [5.2, 7.8, 9.5], "spread": [3.8, 3.1, 2.6]}}}, "fastest_reaction_by_r²SCAN+rVV10_at_250_C": {"equation": "BuPO₃H₂ → O₂P(OH)Bu* + H*, by O–H scission", "doubts": ["Some of these results are doubtful; see the notes after them."], "sort": "scission of its O–H bond", "lengths_at_its_top_Å": {"O–H, parting": 1.41}, "bader_charge_of_the_gas's_atoms_at_its_end_e": -0.98, "vibrations": "calculated", "log10_prefactor_per_second_at_250_C": 13.1, "notes_on_the_results": {"doubts": ["By r²SCAN+rVV10 at 250 °C its H could return within a second, so its rate holds only if that H is carried off.", "Its reaction energy is that of a lower form of the product, to which no way was calculated."]}}, "other_reactions": [{"equation": "BuPO₃H₂ → C₄H₁₀O₃P* + H*, by C–H scission", "doubts": ["Some of these results are doubtful; see the notes after them."], "notes_on_the_results": {"doubts": ["Its reaction energy is that of a lower form of the product, to which no way was calculated."]}}]}, "HfO₂": {"cell": "1.19 nm², 105 atoms before the gas, 1×1 k-points and 540 eV", "whole_molecule": {"held_by": "1 bond between its O and the face's Hf and 2 hydrogen bonds between its H and the face's O", "shortest_distances_Å": {"its O to the face's Hf": 2.17, "its H to the face's O": 1.44}, "its_most_stretched_bond": "O–H, by 10%", "bader_charge_of_the_bound_molecule_e": -0.06, "binding_energy_eV": {"r²SCAN+rVV10": -2.2, "rev-vdW-DF2": -1.91, "optB88-vdW": -2.15, "HSE06-D3(BJ)": -2.32, "ωB97M-V": -2.15, "spread": "0.41 eV (19%)"}, "vibrations": "calculated", "desorption": {"log10_prefactor_per_second_at_250_C": 20.8, "log10_rate_constant_per_second": {"r²SCAN+rVV10": [-5.4, -0.3, 3.0], "rev-vdW-DF2": [-1.9, 2.5, 5.4], "optB88-vdW": [-4.8, 0.1, 3.4], "HSE06-D3(BJ)": [-6.8, -1.5, 2.1], "ωB97M-V": [-4.7, 0.2, 3.5], "spread": [4.9, 4.0, 3.3]}}}, "fastest_reaction_by_r²SCAN+rVV10_at_250_C": {"equation": "OH* + BuPO₃H₂ → O₂P(OH)Bu* + H₂O", "doubts": ["Some of these results are doubtful; see the notes after them."], "sort": "condensation of its O–H with the face's O–H group", "lengths_at_its_top_Å": {"O–H, parting": 1.61, "H–O, forming": 0.99, "Hf–O, forming": 2.83}, "vibrations": "calculated and estimated", "log10_prefactor_per_second_at_250_C": 12.7, "notes_on_the_results": {"doubts": ["Another proposed path, which might be lower, came to nothing in DFT.", "One of its bonds parts where no saddle was located, so its saddle is that of another stage."]}}, "other_reactions": [{"equation": "BuPO₃H₂ → PC₄H₁₀O₃* + H*", "notes_on_the_results": {"doubts": ["No barrier was found."]}}, {"equation": "BuPO₃H₂ → O₂P(OH)Bu* + H*, by O–H scission", "doubts": ["Some of these results are doubtful; see the notes after them."], "notes_on_the_results": {"doubts": ["At 250 °C its product mostly falls back.", "Another proposed path, which might be lower, came to nothing in DFT."]}}]}}, "inhibitor_layers": {"Cu(111)": {"form": "a layer of PC₄H₁₀O₃ from BuPO₃H₂, held by O–Cu bonds (BuPO₃H₂ → PC₄H₁₀O₃* + ½ H₂)", "molecules_in_the_cell": 8, "molecules_per_nm2": 5.4, "height_Å": 8.6, "bonds_to_the_face": {"O–Cu": {"for_each_molecule": 2.2, "mean_Å": 2.08}}, "share_of_the_face_hidden_from_above": 1.0, "widest_opening_from_above_Å": 0.0, "widest_opening_with_one_missing_Å": 1.6, "energy_of_adding_the_first_eV": {"r²SCAN+rVV10": -1.5, "rev-vdW-DF2": -1.01, "optB88-vdW": -1.19, "spread": "0.49 eV (33%)"}, "loss_by_heat": {"equation": "C₄H₁₀O₃P* → C₄H₁₀O₂P* + O*", "doubts": ["An acid's layer on a metal may also decompose by C–H scission, which wasn't searched, and so may go far sooner than this.", "Some of these results are doubtful; see the notes after them."], "reaction_energy_eV": {"r²SCAN+rVV10": 2.04, "rev-vdW-DF2": 2.04, "optB88-vdW": 2.11, "spread": "0.07 eV (3%)"}, "vibrations": "calculated and estimated", "notes_on_the_results": {"doubts": ["By r²SCAN+rVV10 at 250 °C its product mostly falls back, so its rate of crossing is an upper limit on its decomposing by this path.", "In C₄H₁₀O₃P* → C₄H₁₀O₂P* + O* nothing was followed to the gas. Its products lie where the path ended, which may be far above their lowest places. So the molecule may decompose nearly as fast as it crosses that top.", "At the top of C₄H₁₀O₃P* → C₄H₉* + HO₃P* one of the face's Cu atoms is pulled 2.8 Å out of it. The top's energy includes that, so it isn't the reaction's on a flat face."]}}, "loss_by_H₂O": {"equation": "C₄H₁₀O₃P* + H₂O → BuPO₃H₂ + OH*", "doubts": ["Some of these results are doubtful; see the notes after them."], "note": "In r²SCAN+rVV10 its top is crossed far faster than this, and the rate is set by the escape of what leaves.", "reaction_energy_with_the_by_product_adsorbed_eV": {"r²SCAN+rVV10": 0.1, "rev-vdW-DF2": 0.28, "optB88-vdW": 0.27, "spread": "0.18 eV (180%)"}, "reaction_energy_with_the_by_product_in_the_gas_eV": {"r²SCAN+rVV10": 1.71, "rev-vdW-DF2": 1.5, "optB88-vdW": 1.9, "spread": "0.40 eV (23%)"}, "vibrations": "calculated", "notes_on_the_results": {"doubts": ["This is of H₂O's binding. The face has rearranged under the bound molecule, in that 2 of its Cu–O bonds parted. The binding includes that, and no barrier to it was searched for.", "The layer is crowded, in that its weakest molecule gains 0.6 eV less than a lone one in r²SCAN+rVV10. Any one molecule's loss can relieve that, so a fast loss may only thin the layer."]}}}, "HfO₂": {"form": "a layer of PC₄H₁₀O₃ from BuPO₃H₂, held by O–Hf bonds, in place of some of the face's OH (BuPO₃H₂ + OH* → PC₄H₁₀O₃* + H₂O)", "doubts": ["Some of these results are doubtful; see the notes after them."], "molecules_in_the_cell": 4, "molecules_per_nm2": 3.3, "height_Å": 5.4, "bonds_to_the_face": {"O–Hf": {"for_each_molecule": 2.0, "mean_Å": 2.19}}, "hydrogen_bonds": {"the face's O–H to its O": {"for_each_molecule": 0.5, "mean_Å": 2.08}, "its O–H to the face's O": {"for_each_molecule": 0.5, "mean_Å": 1.73}}, "share_of_the_face_hidden_from_above": 0.93, "widest_opening_from_above_Å": 1.6, "widest_opening_with_one_missing_Å": 3.3, "face's_protons_left_in_the_cell": {"O–H": 4}, "energy_of_adding_the_first_eV": {"r²SCAN+rVV10": -2.15, "rev-vdW-DF2": -1.81, "optB88-vdW": -2.03, "HSE06-D3(BJ)": -2.25, "ωB97M-V": -2.28, "spread": "0.47 eV (22%)"}, "loss_by_heat": {"equation": "C₄H₁₀O₃P* + H* → BuPO₃H₂", "doubts": ["Some of these results are doubtful; see the notes after them."], "note": "In r²SCAN+rVV10 its top is crossed far faster than this, and the rate is set by the escape of what leaves.", "reaction_energy_with_the_by_product_in_the_gas_eV": {"r²SCAN+rVV10": 4.0, "rev-vdW-DF2": 3.52, "optB88-vdW": 3.91, "HSE06-D3(BJ)": 4.0, "ωB97M-V": 4.18, "spread": "0.66 eV (16%)"}, "vibrations": "calculated and estimated", "notes_on_the_results": {"doubts": ["Its top has no imaginary vibration among the atoms that were moved, so it's very flat, or needs more of the face to move.", "The layer is crowded, in that its weakest molecule gains up to 0.8 eV less than a lone one in r²SCAN+rVV10. Any one molecule's loss can relieve that, so a fast loss may only thin the layer."]}}, "loss_by_H₂O": {"equation": "C₄H₁₀O₃P* + H₂O → BuPO₃H₂ + OH*", "doubts": ["Some of these results are doubtful; see the notes after them."], "note": "In r²SCAN+rVV10 its top is crossed far faster than this, and the rate is set by the escape of what leaves.", "reaction_energy_with_the_by_product_adsorbed_eV": {"rev-vdW-DF2": 0.0, "optB88-vdW": -0.08, "HSE06-D3(BJ)": 0.04, "ωB97M-V": -0.06}, "reaction_energy_with_the_by_product_in_the_gas_eV": {"r²SCAN+rVV10": 2.16, "rev-vdW-DF2": 1.96, "optB88-vdW": 2.25, "HSE06-D3(BJ)": 2.34, "ωB97M-V": 2.32, "spread": "0.38 eV (18%)"}, "vibrations": "calculated", "notes_on_the_results": {"doubts": ["Its saddle is very loose, or another motion's.", "This is of H₂O's binding. The face has rearranged under the bound molecule, in that 1 of its Hf–O bonds parted. The binding includes that, and no barrier to it was searched for.", "The layer is crowded, in that its weakest molecule gains up to 0.8 eV less than a lone one in r²SCAN+rVV10. Any one molecule's loss can relieve that, so a fast loss may only thin the layer."]}}, "notes_on_the_results": {"doubts": ["A proton moved as the first molecule relaxed, so that its energy is that of PC₄H₉O₃, and not quite its equation's.", "Its first molecule's energy is -2.15 eV in r²SCAN+rVV10, where the separate calculation of its reactions on the clean face gave -1.65, at another site or in another pose or cell."]}}}, "precursor_on_a_full_layer": {"Cu(111)": {"cell": "1.48 nm², with 252 atoms in the slab and its layer, 2×2 k-points and a cutoff of 540 eV", "not_searched": ["The products of an attack at the O that anchors the inhibitor, with a ligand going to the face's Cu didn't keep their bonds as DFT relaxed them."], "whole_molecule": {"held_by": "no bond or hydrogen bond, going by distances", "shortest_distances_Å": {"its N to an inhibitor's H": 2.63}, "height_of_its_Hf_above_the_undisturbed_layer's_highest_heavy_atom_Å": 4.4, "bader_charge_of_the_bound_molecule_e": 0.01, "binding_energy_eV": {"r²SCAN+rVV10": -0.59, "rev-vdW-DF2": -0.52, "optB88-vdW": -0.83, "spread": "0.31 eV (53%)"}, "vibrations": "estimated", "desorption": {"log10_rate_constant_per_second": {"r²SCAN+rVV10": ["at once", "at once", "at once"], "rev-vdW-DF2": ["at once", "at once", "at once"], "optB88-vdW": [11.9, "at once", "at once"]}}}}, "HfO₂": {"cell": "1.19 nm², with 169 atoms in the slab and its layer, 1×1 k-points and a cutoff of 540 eV", "not_searched": ["The clean face's reaction Hf(NEtMe)₄ → Hf(NEtMe)₃* + NEtMe* wasn't searched here."], "whole_molecule": {"held_by": "no bond or hydrogen bond, going by distances", "shortest_distances_Å": {"its H to an inhibitor's H": 2.23}, "height_of_its_Hf_above_the_undisturbed_layer's_highest_heavy_atom_Å": 3.3, "bader_charge_of_the_bound_molecule_e": 0.02, "binding_energy_eV": {"r²SCAN+rVV10": -0.8, "rev-vdW-DF2": -0.72, "optB88-vdW": -1.11, "HSE06-D3(BJ)": -0.82, "ωB97M-V": -0.9, "spread": "0.39 eV (49%)"}, "vibrations": "estimated", "desorption": {"log10_rate_constant_per_second": {"r²SCAN+rVV10": [12.3, "at once", "at once"], "rev-vdW-DF2": ["at once", "at once", "at once"], "optB88-vdW": [8.6, 10.9, 12.4], "HSE06-D3(BJ)": [12.0, "at once", "at once"], "ωB97M-V": [11.0, 12.8, "at once"]}}}, "other_reactions": [{"equation": "Hf(NEtMe)₄ → HfC₁₂H₃₂N₄(H)*, with what it took from the face in brackets", "doubts": ["Some of these results are doubtful; see the notes after them."], "r²SCAN+rVV10": {"reaction_energy_eV": -0.06}, "notes_on_the_results": {"doubts": ["At 250 °C its product mostly falls back.", "Its saddle wasn't followed down to the reactants and the products.", "Other bonds changed too, or an inhibitor was pushed up, and the energies include that."]}}]}}, "precursor_on_a_layer_with_one_molecule_missing": {"Cu(111)": {"cell": "1.48 nm², with 234 atoms in the slab and its layer, 2×2 k-points and a cutoff of 540 eV", "not_searched": ["The products of scission of one of its C–H bonds didn't keep their bonds as DFT relaxed them."], "whole_molecule": {"held_by": "no bond or hydrogen bond, going by distances", "shortest_distances_Å": {"its H to an inhibitor's H": 2.27}, "height_of_its_Hf_above_the_undisturbed_layer's_highest_heavy_atom_Å": 4.0, "bader_charge_of_the_bound_molecule_e": 0.01, "binding_energy_eV": {"r²SCAN+rVV10": -0.63, "rev-vdW-DF2": -0.54, "optB88-vdW": -0.86, "spread": "0.32 eV (51%)"}, "vibrations": "estimated", "desorption": {"log10_rate_constant_per_second": {"r²SCAN+rVV10": ["at once", "at once", "at once"], "rev-vdW-DF2": ["at once", "at once", "at once"], "optB88-vdW": [11.5, "at once", "at once"]}}}, "notes_on_the_results": {"doubts": ["The search met a form of the layer that lies 0.76 eV below the one that it was given, and its energies count from that."]}}}, "comparison": {"about": "These are calculated steps on ideal slabs, and no forecast of whether or where a film grows, even where the methods agree. A rule that we built on such steps called 22 of 50 published cases of selective deposition rightly (44%), where always saying “no selectivity” gets 25. What follows comes from the same states as the rates above. The precursor's uptake is how often an empty site gains it for at least a second. Where the bound molecule stays that long, every collision is assumed to count, less any that a calculated saddle before that state turns back. Otherwise it's the collisions times the chance of its likeliest reaction that leaves its central atom there. It has a range where a product can fall back or carry that atom off, or where the whole molecule, if it ignored its neighbours, would fill most sites but leaves within a second, as the further step that uses that state up takes a second or no time. Where r²SCAN+rVV10 has a by-product leave within that second, its calculated exit is the further step, and gives no range. By our own criterion the inhibitor stays where a lone molecule takes the layer's form within 100 s at 100 Pa, and then can't return to the gas within a second. A form that loses an H to a metal, or an acidic one to a bare metallic nitride's N or a metal's adsorbed O (whose hop to the metal is assumed), stays instead unless it's over 0.2 eV uphill in free energy, with that H adsorbed or gone as H₂ at 0.1 Pa, and always where we lack the H's energy. The layer is then taken to be complete, unless heat removes one of its molecules, or takes one over the top of a scission on a metal (other than a β hydrogen's), within a second, which may only thin it, and the precursor then has no rate. Nor has it where a form that wouldn't last crosses such a top, or loses one of two fragments other than H, sooner than it returns to the gas. Otherwise, where no form stays the surface is taken to be clean, though a few molecules may still break there, and where only another form does, whose layer wasn't calculated, the precursor has no rate. A layer is full by our own cut-off on what a further molecule gains, and a missing molecule's site is as it was before the inhibitor came. Further bonds, cross-links and reactions of a molecule's leftover ligands are left out, and only a few sorts of loss were searched. A form that has given off a by-product is assumed not to return, though on a hydroxylated oxide it might, by taking a neighbouring OH's proton.", "the_inhibitor's_fate": {"Cu(111)": {"note": "These leave out a possible way of decomposing, which wasn't searched.", "r²SCAN+rVV10": ["stays", "stays", "stays"], "rev-vdW-DF2": ["stays but may not fill its layer", "stays but may not fill its layer", "stays but may not fill its layer"], "optB88-vdW": ["stays", "stays", "stays but may not fill its layer"]}, "HfO₂": {"r²SCAN+rVV10": ["stays", "stays", "stays"], "rev-vdW-DF2": ["stays", "stays", "stays"], "optB88-vdW": ["stays", "stays", "stays"], "HSE06-D3(BJ)": ["stays", "stays", "stays"], "ωB97M-V": ["stays", "stays", "stays"]}}, "log10_of_the_precursor's_uptake_on_Cu(111)_over_that_on_HfO₂": {"without the inhibitor": {"r²SCAN+rVV10": [0.0, 0.0, 0.0], "rev-vdW-DF2": [0.0, -0.4, -1.5], "optB88-vdW": [0.0, 0.0, -0.3], "spread": [0.0, 0.4, 1.5]}}, "at_250_C": {"the inhibitor": "By r²SCAN+rVV10, on Cu(111) the inhibitor stays, and on HfO₂ it stays. On Cu(111) the layer's form lasts only if the H that it loses is carried off. On Cu(111) the layer may decompose far sooner than calculated, by a scission that wasn't searched. On HfO₂ one more molecule would still lower the free energy, by up to 0.8 eV, so a real layer may be denser, and may block better. The film's own surface is like HfO₂, so in this model further doses of the inhibitor would fare on the film as they do there.", "without the inhibitor": "By r²SCAN+rVV10, on Cu(111) the precursor is taken up by reacting (Hf(NEtMe)₄ → C₁₂H₃₁HfN₄* + H*, by C–H scission), at about 10^4 s⁻¹. On Cu(111) that holds only if the H that it loses doesn't return. On HfO₂ the precursor is taken up by reacting (O–H* + Hf(NEtMe)₄ → O–Hf(NEtMe)₃* + HNEtMe), at about 10^4 s⁻¹. Its calculated uptake is within tenfold on the two by all 3 methods. It's over 1 s⁻¹ on both by all 3 methods."}}, "run_times": {"about": "Measured hours of all the calculations that this pair draws on, most of which other records share. A card is a GPU.", "programs": ["dft", "dft", "PET-MAD-S 1.6.0", "dft-python", "simple-dftd3 1.7"], "r²SCAN+rVV10": {"core_hours": 3347.66}, "rev-vdW-DF2": {"core_hours": 371.95}, "optB88-vdW": {"core_hours": 391.64}, "HSE06-D3(BJ)": {"core_hours": 71.06, "card_hours": 0.27}, "ωB97M-V": {"core_hours": 283.7, "card_hours": 0.66}, "searches, and other runs": {"core_hours": 1737.27, "card_hours": 0.37}}}